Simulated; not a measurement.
{"formula": "LuSi", "space_group": "Cmcm", "property": "relaxed structure and ground state", "method": {"name": "BEEF-vdW", "program": "VASP 6.6.1", "in_general": "The crystal is relaxed with density functional theory in VASP, a plane-wave PAW code, using BEEF-vdW, a nonlocal van der Waals functional that was trained on molecules, solids and surfaces, with spin. DFT starts from a learned potential's guess (PET-MAD or PET-OMat) where that lies near the starting structure, and from the starting structure too where the guess goes far. A few collinear magnetic orders are tried wherever a moment survives, and the relaxation keeps the starting symmetry unless such an order lowers it. All this is at 0 K, for perfectly ordered crystals, without zero-point energy, spin–orbit coupling or a Hubbard U. VASP gives the energies, forces and stresses, and our own optimiser moves the atoms and the cell, with the stress corrected for the finite cutoff."}, "values": {"volume_Å3_per_atom": 20.02, "density_g_per_cm3": 8.42, "formation_energy_eV_per_atom": -0.752, "band_gap_eV": 0.0, "magnetic_order": "none"}, "structure": {"cell": {"a": 4.155, "b": 10.273, "c": 3.752}, "sites": [["Lu", "4c", 0, 0.1408, 0.25], ["Si", "4c", 0, 0.4214, 0.25]], "relaxed_in": "BEEF-vdW", "starting_structure": "a calculated one from the Materials Project", "before_relaxation": {"space_group": "Cmcm", "cell": {"a": 4.155, "b": 10.261, "c": 3.744}, "sites": [["Lu", "4c", 0, 0.1407, 0.25], ["Si", "4c", 0, 0.4216, 0.25]]}}, "notes_on_the_results": {"notes": ["Relaxed LuSi: space group Cmcm, 4 atoms in the primitive cell, 20.02 Å³ per atom, 8.42 g/cm³", "Neighbours: Lu has 7 Si (4 at 2.87, 1 at 2.88 and 2 at 3.07 Å) and 6 Lu (2 at 3.45 and 4 at 3.59 Å). Si has 2 Si at 2.48 Å (99° apart) and 7 Lu (4 at 2.87, 1 at 2.88 and 2 at 3.07 Å).", "Formation energy: −0.752 eV per atom, from hcp Lu (space group P6_3/mmc) and Si (space group Fd-3m).", "Magnetism: no moments. No lower state came from starting with parallel spins.", "Band gap (BEEF-vdW): none, so it is a metal. The density of states at the Fermi level, averaged over about 0.1 eV, is 0.47 per eV per atom."]}, "run_times": {"this_calculation": ["VASP, BEEF-vdW single point, 3 runs (4 atoms, light settings): from 24 s (75 k-points, spin-polarised) to 58 s (270 k-points, spin-polarised) on 16 vCPUs (AMD EPYC), summing to 1.9 min.", "The learned potential PET-OMat, finite-difference Hessian to precondition DFT's relaxation, 2 runs (4 atoms): 11 to 12 s each on 4 vCPUs (AMD EPYC).", "VASP, BEEF-vdW relaxation, 2 runs (4 atoms, 4 steps): 88 s (240 k-points) and 6.6 min (1,408 k-points) on 16 vCPUs.", "VASP, BEEF-vdW single point with band energies (4 atoms, 576 k-points, bands at 250 k-points): 82 s on 16 vCPUs (Intel Xeon).", "Together these used 3.0 vCPU-hours."]}}